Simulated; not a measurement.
{"formula": "KNdPdO3", "space_group": "C2/m", "property": "Seebeck coefficient against doping and temperature", "of": {"carriers": "electrons"}, "method": {"name": "Boltzmann equation at a constant relaxation time, on r²SCAN's bands with spin–orbit coupling", "program": "VASP 6.6.1 and BoltzTraP2 26.3.1", "known_error": "In our tests on 18 doped crystals with gaps under 1 eV in r²SCAN, it missed 76 measured coefficients by 24 μV/K in the median, and nine in ten by under 100."}, "notes": ["The bands are VASP's, with its own PAW files, since our DFT code can't give spin–orbit coupling with the PAW files that we made to hold 4f in the core. So their gap without the coupling can differ from the ground state's.", "BoltzTraP2 interpolated the bands from 642 k-points that symmetry leaves distinct, and misses further points near the edges by about 1 meV.", "Each mass is that of one parabolic band with as many electrons and the same conductivity or Seebeck coefficient. Those are of the electrons alone, and count the undoped crystal's own among them.", "While one sign of carrier conducts, the coefficient depends on how the relaxation time changes with energy, and not on its length. The second set of values has scattering in proportion to the density of states, which in doped crystals missed measurements by more, nearly always falling short, and sometimes had the wrong sign.", "The highest power factor is sought among the dopings of 10¹⁷ to 10²¹ per cm³ that give the coefficient the carriers' own sign, and leave the Fermi level within 0.5 eV of the gap.", "Doping only moves the Fermi level in the static crystal's bands, which is crude at 10²¹ per cm³. Phonon drag and polarons are left out, and whether the crystal can be so doped or so heated isn't calculated.", "The remaining notes are on the crystal's structure and ground state.", "Nd is calculated as trivalent, with its 4f electrons held in the core, so their moment and levels are left out. Its PAW file is pslibrary's, regenerated with an added f projector that was set by agreement with VASP."], "caution": "Some of these results are doubtful; see the notes after them.", "structure": {"cell": {"a": 13.262, "b": 3.95, "c": 7.407, "beta": 105.07}, "sites": [["K", "4i", 0.1428, 0, 0.0648], ["Nd", "4i", 0.1495, 0, 0.5794], ["Pd", "4i", 0.4937, 0, 0.7268], ["O", "4i", 0.0063, 0, 0.3051], ["O", "4i", 0.3322, 0, 0.6346], ["O", "4i", 0.348, 0, 0.2188]], "relaxed_in": "r²SCAN", "starting_structure": "a measured one from the Crystallography Open Database"}, "values": {"net_doping_per_cm3": [1e+18, 1e+19, 1e+20, 1e+21], "seebeck_coefficient_microvolt_per_K": {"300 K": [-614, -416, -222, -45], "600 K": [-667, -478, -280, -91], "900 K": [-421, -473, -314, -121]}, "seebeck_coefficient_with_scattering_by_density_of_states_microvolt_per_K": {"300 K": [-582, -386, -206, -29], "600 K": [-662, -467, -271, -73], "900 K": [-525, -484, -304, -113]}, "seebeck_coefficient_by_axis_microvolt_per_K": {"best conducting": {"300 K": [-616, -418, -223, -45], "600 K": [-667, -479, -280, -91], "900 K": [-423, -473, -314, -121]}, "second": {"300 K": [-559, -360, -162, -77], "600 K": [-621, -428, -232, -89], "900 K": [-437, -448, -277, -97]}, "third": {"300 K": [-529, -331, -138, -128], "600 K": [-590, -450, -264, -130], "900 K": [30, -320, -314, -125]}}, "conductivity_over_relaxation_time_1e18_per_ohm_m_s": {"300 K": [0.052, 0.52, 5.2, 47], "600 K": [0.051, 0.5, 4.9, 46], "900 K": [0.25, 0.55, 4.7, 44]}, "conductivity_over_relaxation_time_by_axis_1e18_per_ohm_m_s": {"best conducting": {"300 K": [0.15, 1.5, 15, 140], "600 K": [0.15, 1.5, 15, 140], "900 K": [0.73, 1.6, 14, 130]}, "second": {"300 K": [0.0028, 0.028, 0.24, 0.85], "600 K": [0.0017, 0.017, 0.15, 1.0], "900 K": [0.0064, 0.015, 0.12, 0.94]}, "third": {"300 K": [0.00061, 0.006, 0.046, 0.25], "600 K": [0.00037, 0.0035, 0.032, 0.32], "900 K": [0.0029, 0.0042, 0.031, 0.31]}}, "undoped_seebeck_coefficient_microvolt_per_K": {"600 K": -552, "900 K": -394}, "undoped_seebeck_coefficient_with_scattering_by_density_of_states_microvolt_per_K": {"600 K": -750, "900 K": -524}, "undoped_seebeck_coefficient_by_axis_microvolt_per_K": {"best conducting": {"600 K": -555, "900 K": -396}, "second": {"600 K": -617, "900 K": -409}, "third": {"600 K": 122, "900 K": 74}}, "undoped_conductivity_over_relaxation_time_1e18_per_ohm_m_s": {"600 K": 0.0092, "900 K": 0.23}, "undoped_conductivity_over_relaxation_time_by_axis_1e18_per_ohm_m_s": {"best conducting": {"600 K": 0.027, "900 K": 0.67}, "second": {"600 K": 0.00029, "900 K": 0.0058}, "third": {"600 K": 0.00013, "900 K": 0.0029}}, "undoped_carriers_of_each_sign_per_cm3": {"600 K": 1.6e+17, "900 K": 4.1e+18}, "fermi_level_above_the_conduction_band_bottom_eV": {"300 K": [-0.12, -0.06, 0.01, 0.15], "600 K": [-0.29, -0.17, -0.05, 0.15], "900 K": [-0.36, -0.29, -0.11, 0.13]}, "conductivity_mass_in_electron_masses": {"300 K": [0.54, 0.54, 0.54, 0.6], "600 K": [0.57, 0.57, 0.57, 0.62], "900 K": [0.6, 0.6, 0.6, 0.64]}, "seebeck_mass_in_electron_masses": {"300 K": [2.6, 2.5, 2.5, 1.5], "600 K": [2.1, 2.1, 2.0, 1.6], "900 K": [1.8, 1.8, 1.8, 1.5]}, "highest_power_factor_over_relaxation_time_1e10_W_per_m_K2_s": {"300 K": 28, "600 K": 51, "900 K": 72}, "doping_at_that_power_factor_per_cm3": {"300 K": 2e+20, "600 K": 4e+20, "900 K": 5e+20}, "seebeck_coefficient_at_that_power_factor_microvolt_per_K": {"300 K": -165, "600 K": -172, "900 K": -174}, "gap_of_these_bands_eV": 0.87}, "ground_state": {"method": "r²SCAN", "program": "our DFT code", "energy_above_hull_meV_per_atom": 0, "magnetic_order_without_4f_moments": "none"}, "notes_on_the_results": {"notes": ["The undoped crystal's own electrons and holes change the coefficient by 10 μV/K or more up to 10¹⁹ per cm³ at 900 K, and the second set's often at heavier doping and lower temperature too. Those values hang on the gap, and on giving electrons and holes the same relaxation time. r²SCAN usually makes a gap too narrow. In our DFT code and without spin–orbit coupling, HSE06 gives these bands a gap of 2.35 eV.", "The bands have a gap of 0.87 eV, against a gap of 0.87 eV without spin–orbit coupling. The 4f electrons of Nd are held in the core. That leaves out their moments, which would scatter the carriers, and their levels, which may lie in the gap and trap them.", "Within 0.3 eV of their bottom, the conduction bands have minima at the zone-boundary point k = (1, 0, 0) (one valley) and at the zone-boundary point k = (1, 0, −0.5) (one valley, 0.14 eV higher). Here k is in the reciprocal axes of the conventional cell. Valleys with a barrier of under 15 meV between them count as one.", "The undoped values hang on the gap, and the coefficient above all on the assumption that electrons and holes have the same relaxation time. At 300 K the gap is too wide for the sums to give them.", "The values without an axis are for grains of all orientations side by side. In so low a symmetry the axes are the conductivity's principal ones, which are found anew at each doping and temperature. It can conduct under 5% as well along the second and along the third as it does at best, so the coefficient there is of little use, and a few carriers of the other sign can set it.", "The remaining notes are on the crystal's structure and ground state.", "In our tests on compounds of Rh, Ir, Pd, Pt or Au with oxygen or a halogen, so narrow a gap in r²SCAN was typically 45 to 65% narrower than HSE06's, which may itself be too wide."]}, "run_times": {"this_property": ["VASP, r²SCAN single point (12 atoms, 30 k-points, light settings): 71 s on 4 vCPUs (Intel Xeon).", "VASP, r²SCAN single point (12 atoms, 120 k-points): 1.8 min on 16 vCPUs (Intel Xeon).", "VASP, r²SCAN single point with band energies (12 atoms, 120 k-points, bands at 202 k-points): 6.7 min on 16 vCPUs (Intel Xeon).", "VASP, r²SCAN+SOC single point with band energies, 4 runs (12 atoms, 120 k-points): from 21 min (bands at 79 k-points) to 75 min (bands at 283 k-points) on 16 vCPUs, summing to 2.7 h.", "BoltzTraP2, band interpolation and Boltzmann transport (12 atoms, 9 bands, 642 irreducible k-points): 26 s on 4 vCPUs (AMD EPYC).", "BoltzTraP2, band interpolation and search for valleys (12 atoms, 9 bands, 642 irreducible k-points): 22 s on 4 vCPUs (AMD EPYC).", "Together these used 46 vCPU-hours."]}}